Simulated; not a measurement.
{"capacitor": "A film of polar (Pca2₁) HfO₂ (111), 6 cation planes thick, at the polar bulk's lattice, between Ru(0001) electrodes, with 1 O added for each outermost cation at the top face", "model": "It's a periodic stack at 0 K, which starts as one domain with abrupt, coherent interfaces, though the search may move their outermost anions. One slab of the electrode joins the film's top to the next image's bottom, which shorts the capacitor. The cell's area is 44.9 Å², each plane has 4 of the film's cations, and the electrodes are strained onto it. Unless a change is named, the film starts stoichiometric, with each face ending in a whole plane of O, one for each outermost cation. Its polar axis is at about 55° to its normal. Polarisation is counted from the cubic fluorite's, with every O kept between its two planes of cations.", "method": "Plane-wave PAW DFT in VASP 6.6.1 at 520 eV, with 4 irreducible k-points, Gaussian smearing of 0.15 eV and no spin. For each face the learned potential PET-MAD proposed structures, from a basin-hopping search of the registry and the outermost atoms' places, at one orientation of the electrode. Where it found several low ones, they were ranked by three DFT steps each, in a film of 4 cation planes whose middle was held as in the bulk. The whole stack's atoms and its third cell vector were then relaxed in r²SCAN+rVV10, with PET-MAD proposing the steps. Every other method is a single point on that structure. A barrier is the distance from the Fermi level to the film's band edge, extrapolated to its outermost cations along the straight line of the electrostatic potential at its middle's atoms, whose slope is the field. In a polar (001) fluorite that line is fitted with a tail from each face, which falls to 31% a plane, so its field is the one that the middle would have without the faces' distortions. r²SCAN+rVV10's edges are those of a crystal that repeats the film's middle, on a Γ-centred mesh and without spin–orbit coupling. Each other method's edges are those, moved by its difference from r²SCAN+rVV10 in the bulk. r²SCAN+rVV10, PBEsol, LDA and RPBE, whose gaps are too small, are each self-consistent in the whole stack, as is TASK, whose gap is wider. The values with HSE06's edges keep r²SCAN+rVV10's potential and Fermi level in the stack. The polarisation is the Berry phase of the crystal that repeats the middle, and the displacement field adds the electrons' response to the film's field, by PBEsol's optical permittivity. A layer's offset is null where it lacks a fifth or more of the bulk's anions. A contact is a pair within 1.2 times the sum of its covalent radii, and isn't a bond where anions lie between two metals.", "known_errors": "These ideal interfaces miss our marks against measured ones, which are rough, oxidised and full of defects. Our 52 barriers with HSE06's edges are a mean of 0.6 eV (28%) off, counting three that we couldn't calculate as wholly wrong, and their changes between electrodes 0.47 eV (94%), with 71% of signs right. In GaN the Fermi level always came out too near the valence band, by up to 1.2 eV. In our own tests, HSE06 in the whole stack differed from its edges alone by a mean of 0.15 eV, and by up to 0.7 (25%). An electrode twice as thick moved two stacks' barriers by up to 0.07 eV (3%), and Quantum ESPRESSO matched VASP's PBEsol barriers to a mean of 0.01 eV (under 1%). The barriers' changes on switching also miss our mark. Eight are a mean of 0.7 eV (130%) from measured ones, which is worse than guessing no change. SrRuO₃'s screening length on BaTiO₃ is 2.1 and 3.4 times two measured ones. An electrode twice as thick moved two stacks' changes by 0.05 eV (14 and 10%). The four built-in voltages that we checked against measurements were a mean of 1.3 V (about 190%) off, and two had the wrong sign. These energies have no measured values to be checked against. Faces of nearly the same energy can have very different barriers, and the search can miss a lower one. Between HfO₂, Hf₀.₅Zr₀.₅O₂ and ZrO₂ on one electrode, beyond the usual shift between those films, 30% of the barriers differed by over 0.25 eV (14% of their mean), and the worst by 2.5 eV, which can reverse the change on switching. So such a difference may come from the face that was found, and not from the film or electrode.", "the_film's_bulk": {"lattice": "stress-free", "atoms_in_its_cell": 12, "that_cell's_r²SCAN+rVV10_edges_A": [5.221, 5.012, 5.035], "angles_deg": [90.0, 90.0, 90.0], "gaps_eV": {"r²SCAN+rVV10": 4.95, "PBEsol": 4.36, "LDA": 4.28, "RPBE": 4.54, "TASK": 5.82, "HSE06": 6.12}, "the_polar_phase's_r²SCAN+rVV10_polarisation_across_the_film_uC_per_cm2": 32.0, "its_PBEsol_optical_permittivity": 5.09}, "the_electrodes": {"crystal": "hcp Ru", "face": "Ru(0001)", "r²SCAN+rVV10_bulk_a_b_c_A": [2.699, 2.699, 4.255], "principal_strains_to_fit_the_film_percent": [2.1, -0.5], "atomic_planes": 6, "atoms_in_its_first_plane": {"Ru": 7}}, "on_switching": {"about": "Each polarity has its own lowest interfaces, so these include any change in their bonding or registry, which a real electrode may not follow. The effective screening length is ε₀ times the barrier's change over the displacement field's, and is negative where that bonding outweighs the imperfect screening.", "the_bottom_electrode": {"electron_barrier_with_the_polarisation_pointing_away_less_towards_it_eV": {"the_methods_agree_in_sign": "yes"}}, "the_top_electrode": {"electron_barrier_with_the_polarisation_pointing_away_less_towards_it_eV": {"the_methods_agree_in_sign": "too close to tell", "PBEsol_on_a_finer_k-mesh": -0.11}}, "built-in_voltage_as_the_top's_electron_barrier_less_the_bottom's_interpolated_to_no_displacement_field_V": {"r²SCAN+rVV10": 0.75, "PBEsol": 0.62, "LDA": 0.63, "RPBE": 0.66, "TASK": 0.88, "the_methods_agree_in_sign": "yes"}, "mean_of_the_two_electron_barriers_upwards_less_downwards_eV": {"r²SCAN+rVV10": -0.07, "PBEsol": -0.04, "LDA": -0.04, "RPBE": -0.02, "TASK": -0.08, "the_methods_agree_in_sign": "too close to tell"}, "energy_polarised_upwards_less_downwards_J_per_m2": {"r²SCAN+rVV10": -0.62, "PBEsol": -0.48, "LDA": -0.49, "RPBE": -0.52, "the_methods_agree_in_sign": "yes", "PBEsol_on_a_finer_k-mesh": -0.48}, "r²SCAN+rVV10_voltage_on_the_top_electrode_that_would_make_both_equally_stable_to_first_order_V": 0.97}, "what_the_change_does": {"about": "These are against the same capacitor with no change. The changed face was searched afresh, so they include any change in its reconstruction or registry, which can outweigh a small change's own effect. The O comes from O₂ at 0 K, with no zero-point energy or correction of the molecule's binding.", "without_the_change": "It stays polar, with 108% of the bulk's polarisation across its middle.", "polarised_upwards": {"outcome": "It stays polar, with 124% of the bulk's polarisation across its middle.", "shift_of_the_top's_electron_barrier_eV": {"the_methods_agree_in_sign": "yes"}, "energy_of_the_change_eV_for_each_atom_added": {"r²SCAN+rVV10": -2.77, "PBEsol": -2.57, "LDA": -2.96, "RPBE": -2.16, "the_methods_agree_in_sign": "yes", "PBEsol_on_a_finer_k-mesh": -2.58}}, "polarised_downwards": {"outcome": "It stays polar, with 75% of the bulk's polarisation across its middle.", "shift_of_the_top's_electron_barrier_eV": {"r²SCAN+rVV10": 0.89, "PBEsol": 0.75, "LDA": 0.75, "RPBE": 0.77, "TASK": 1.04, "the_methods_agree_in_sign": "yes"}, "energy_of_the_change_eV_for_each_atom_added": {"r²SCAN+rVV10": -2.33, "PBEsol": -2.23, "LDA": -2.62, "RPBE": -1.8, "the_methods_agree_in_sign": "yes", "PBEsol_on_a_finer_k-mesh": -2.25}}}, "polarised_upwards": {"outcome": "It stays polar, with 124% of the bulk's polarisation across its middle.", "between_the_outermost_cation_planes_A": 14.68, "barriers_at_the_bottom_and_top_eV": {"HSE06's edges on r²SCAN+rVV10's line-up": {"for_electrons": [2.58, 3.45], "for_holes": [3.55, 2.68]}, "r²SCAN+rVV10": {"for_electrons": [2.16, 3.03], "for_holes": [2.81, 1.94]}, "PBEsol": {"for_electrons": [1.88, 2.65], "for_holes": [2.5, 1.74]}, "LDA": {"for_electrons": [1.8, 2.56], "for_holes": [2.5, 1.73]}, "RPBE": {"for_electrons": [2.02, 2.82], "for_holes": [2.54, 1.74]}, "TASK": {"for_electrons": [2.66, 3.67], "for_holes": [3.18, 2.16]}, "PBEsol_on_a_finer_k-mesh": {"for_electrons": [1.88, 2.65], "for_holes": [2.5, 1.74]}}, "r²SCAN+rVV10_in_the_middle": {"upward_polarisation_of_its_structure_at_no_field_uC_per_cm2": 39.6, "upward_displacement_field_uC_per_cm2": 42.3, "strain_across_the_film_percent": 0.0}, "r²SCAN+rVV10_cation_planes_from_the_bottom": {"height_A": [0.0, 2.95, 5.88, 8.82, 11.75, 14.68], "cations'_offset_above_their_layer's_anions_A": [0.18, 0.21, 0.2, 0.2, 0.19, 0.2], "that_offset_in_the_bulk_A": [0.17, 0.17, 0.17, 0.17, 0.17, 0.17], "states_at_the_Fermi_level_per_eV_and_cation": [0.082, 0.004, 0.00018, 6.6e-05, 0.00083, 0.016], "cations'_mean_Bader_charge_e": [2.57, 2.66, 2.66, 2.66, 2.65, 2.65]}, "r²SCAN+rVV10_interfaces": {"bottom": {"outermost_cations_to_the_electrode's_first_plane_A": 2.92, "that_plane's_buckling_A": 0.15, "outermost_non-metals'_heights_beyond_those_cations_A": {"O": [0.74, 0.82, 0.87, 1.0]}, "contacts_from_the_film_to_the_electrode": [{"pair": "O–Ru", "per_nm2": 11.1, "shortest_and_mean_A": [1.98, 2.2]}, {"pair": "Hf–Ru", "per_nm2": 31.2, "shortest_and_mean_A": [3.0, 3.42]}], "Bader_charge_of_the_electrode's_nearer_half_e_per_nm2": 1.46, "outermost_non-metals'_mean_Bader_charges_e": {"O": -1.24}, "search": "Of 192 structures relaxed on PET-MAD, no other was distinct and low enough to try in DFT."}, "top": {"outermost_cations_to_the_electrode's_first_plane_A": 3.47, "that_plane's_buckling_A": 0.19, "outermost_non-metals'_heights_beyond_those_cations_A": {"O": [-0.08, 0.59, 0.8, 0.82, 2.02, 2.14, 2.17, 2.21]}, "contacts_from_the_film_to_the_electrode": [{"pair": "O–Ru", "per_nm2": 26.7, "shortest_and_mean_A": [1.99, 2.05]}, {"pair": "Hf–Ru", "per_nm2": 13.4, "shortest_and_mean_A": [3.53, 3.67]}], "Bader_charge_of_the_electrode's_nearer_half_e_per_nm2": 6.7, "outermost_non-metals'_mean_Bader_charges_e": {"O": -1.13}, "search": "PET-MAD relaxed 192 structures, and DFT tried 4. In J/m² over the chosen one they had 0.00, 0.01, 0.22, 0.23 in r²SCAN+rVV10, roughly, and 0.00, 0.03, 0.13, 0.18 on PET-MAD."}}, "r²SCAN+rVV10_structure": {"formula": "O52Hf24Ru42", "cell_A": [[-3.471, 6.199, 0.0], [-7.237, 0.0, 0.0], [3.088, 0.891, 31.553]], "only_these_atoms_are_printed": "those from 0.7 Å inside the outermost cations' planes to 3.7 Å outside", "atoms_x_y_z_A": "Ru -7.83 4.66 -2.97; Ru -5.81 2.91 -2.96; Ru -6.33 0.33 -2.95; Ru -3.81 1.13 -2.94; Ru -1.19 1.98 -2.91; Ru -3.27 3.80 -2.85; Ru -5.31 5.55 -2.83; O -7.80 4.48 -1.00; O -1.05 1.63 -0.87; O -5.55 1.10 -0.82; O -3.27 4.18 -0.74; O -5.44 5.32 -0.41; Hf -3.50 6.19 -0.12; Hf -5.13 3.20 -0.05; Hf -7.30 6.19 -0.01; Hf -8.88 3.23 0.18; O -3.47 1.99 0.50; O -5.02 5.48 14.00; Hf -6.69 4.27 14.54; O -8.60 3.48 14.60; Hf -3.25 4.35 14.70; Hf -1.07 1.29 14.72; Hf -4.80 1.41 14.77; O -6.64 0.09 15.28; O -2.87 1.24 15.49; O -5.02 3.51 15.50; O -7.25 4.79 16.70; O -4.95 1.38 16.83; O -7.85 1.93 16.86; O -2.85 3.84 16.89; Ru -8.39 3.55 18.02; Ru -1.77 0.83 18.15; Ru -4.35 0.01 18.15; Ru -3.91 2.57 18.16; Ru -5.85 4.46 18.19; Ru -3.27 5.29 18.19; Ru -6.35 1.71 18.21"}}, "polarised_downwards": {"outcome": "It stays polar, with 75% of the bulk's polarisation across its middle.", "between_the_outermost_cation_planes_A": 14.69, "barriers_at_the_bottom_and_top_eV": {"HSE06's edges on r²SCAN+rVV10's line-up": {"for_electrons": [2.75, 3.43], "for_holes": [3.3, 2.62]}, "r²SCAN+rVV10": {"for_electrons": [2.32, 3.0], "for_holes": [2.55, 1.87]}, "PBEsol": {"for_electrons": [2.02, 2.57], "for_holes": [2.27, 1.72]}, "LDA": {"for_electrons": [1.94, 2.5], "for_holes": [2.27, 1.71]}, "RPBE": {"for_electrons": [2.15, 2.73], "for_holes": [2.33, 1.74]}, "TASK": {"for_electrons": [2.84, 3.65], "for_holes": [2.91, 2.1]}, "PBEsol_on_a_finer_k-mesh": {"for_electrons": [2.0, 2.53], "for_holes": [2.29, 1.76]}}, "upward_field_in_the_film_MV_per_cm": {"r²SCAN+rVV10": 4.6, "PBEsol": 3.7, "LDA": 3.8, "RPBE": 4.0, "TASK": 5.5}, "r²SCAN+rVV10_in_the_middle": {"upward_polarisation_of_its_structure_at_no_field_uC_per_cm2": -23.9, "upward_displacement_field_uC_per_cm2": -21.9, "strain_across_the_film_percent": 0.2}, "r²SCAN+rVV10_cation_planes_from_the_bottom": {"height_A": [0.0, 2.93, 5.87, 8.81, 11.76, 14.69], "cations'_offset_above_their_layer's_anions_A": [-0.18, -0.14, -0.14, -0.14, -0.12, -0.22], "that_offset_in_the_bulk_A": [-0.17, -0.17, -0.17, -0.17, -0.17, -0.17], "states_at_the_Fermi_level_per_eV_and_cation": [0.11, 0.005, 0.00026, 2.9e-05, 0.0004, 0.0077], "nearest_phase_of_each_layer": ["polar downwards", "polar downwards", "polar downwards", "polar downwards", "polar downwards", "polar downwards, but distorted"], "cations'_mean_Bader_charge_e": [2.53, 2.66, 2.66, 2.66, 2.66, 2.64]}, "r²SCAN+rVV10_interfaces": {"bottom": {"outermost_cations_to_the_electrode's_first_plane_A": 2.84, "that_plane's_buckling_A": 0.16, "outermost_non-metals'_heights_beyond_those_cations_A": {"O": [-0.13, 0.65, 0.79, 0.81]}, "contacts_from_the_film_to_the_electrode": [{"pair": "O–Ru", "per_nm2": 6.7, "shortest_and_mean_A": [2.05, 2.09]}, {"pair": "Hf–Ru", "per_nm2": 31.2, "shortest_and_mean_A": [2.99, 3.38]}], "Bader_charge_of_the_electrode's_nearer_half_e_per_nm2": -0.53, "outermost_non-metals'_mean_Bader_charges_e": {"O": -1.27}, "search": "PET-MAD relaxed 192 structures, and DFT tried 4. In J/m² over the chosen one they had 0.00, 0.03, 0.13, 0.07 in r²SCAN+rVV10, roughly, and 0.00, 0.01, 0.10, 0.20 on PET-MAD."}, "top": {"outermost_cations_to_the_electrode's_first_plane_A": 3.57, "that_plane's_buckling_A": 0.16, "outermost_non-metals'_heights_beyond_those_cations_A": {"O": [0.19, 0.53, 0.61, 2.17, 2.2, 2.28, 2.32, 2.38]}, "contacts_from_the_film_to_the_electrode": [{"pair": "O–Ru", "per_nm2": 33.4, "shortest_and_mean_A": [1.99, 2.04]}, {"pair": "Hf–Ru", "per_nm2": 11.1, "shortest_and_mean_A": [3.59, 3.75]}], "the_film_is_reconstructed_here": "Its atoms under the outermost cations lie up to 0.9 Å from the bulk's sites.", "Bader_charge_of_the_electrode's_nearer_half_e_per_nm2": 7.88, "outermost_non-metals'_mean_Bader_charges_e": {"O": -1.06}, "search": "PET-MAD relaxed 192 structures, and DFT tried 4. In J/m² over the chosen one they had 0.00, 0.24, 0.12, 0.28 in r²SCAN+rVV10, roughly, and 0.00, 0.10, 0.12, 0.22 on PET-MAD."}}, "r²SCAN+rVV10_structure": {"formula": "O52Hf24Ru42", "cell_A": [[-3.471, 6.199, 0.0], [-7.237, 0.0, 0.0], [1.822, 0.754, 31.617]], "only_these_atoms_are_printed": "those from 0.7 Å inside the outermost cations' planes to 3.7 Å outside", "atoms_x_y_z_A": "Ru -8.15 2.20 -2.89; Ru -6.07 0.45 -2.88; Ru -2.88 3.94 -2.86; Ru -5.49 3.04 -2.84; Ru -3.44 1.34 -2.84; Ru -7.59 4.87 -2.82; Ru -4.82 5.82 -2.73; O -5.73 2.81 -0.81; O -7.77 4.66 -0.79; O -4.18 6.07 -0.65; Hf -5.85 4.84 -0.10; Hf -9.65 4.90 -0.06; Hf -7.47 1.91 0.03; Hf -4.01 1.96 0.12; O -2.10 2.72 0.13; O -5.70 0.71 0.55; O -7.20 4.05 14.01; Hf -8.87 2.93 14.55; Hf -5.49 3.02 14.67; Hf -7.08 5.97 14.73; Hf -3.50 5.93 14.83; O -7.19 1.75 14.89; O -9.05 4.93 15.22; O -4.54 1.42 15.22; O -5.26 5.04 15.30; O -7.19 5.88 16.86; O -1.74 2.09 16.89; O -6.25 3.08 16.97; O -6.81 0.24 17.01; O -3.67 3.83 17.08; Ru -7.35 1.81 18.16; Ru -2.77 0.84 18.25; Ru -5.19 0.00 18.26; Ru -4.76 2.68 18.29; Ru -6.77 4.53 18.29; Ru -2.12 3.53 18.29; Ru -4.13 5.34 18.32"}}, "run_times": ["r²SCAN+rVV10 relaxation of the film's bulk crystal in VASP (12 atoms): 676 s on 32 vCPUs (AMD EPYC).", "r²SCAN+rVV10, PBEsol, LDA, RPBE, TASK band edges of the film's bulk crystal in VASP (12 atoms): 71 s on 32 vCPUs (AMD EPYC).", "HSE06 band edges of the film's bulk crystal in VASP (12 atoms): 1,942 s on 32 vCPUs (AMD EPYC).", "r²SCAN+rVV10 Berry phases and PBEsol optical permittivity of the film's bulk crystal in VASP (12 atoms): 841 s on 32 vCPUs (AMD EPYC).", "r²SCAN+rVV10 relaxation of an electrode's bulk crystal in VASP (2 atoms): 217 s on 16 vCPUs (AMD EPYC).", "r²SCAN+rVV10 relaxation and single points of a molecule in VASP (2 atoms): 313 s on 16 vCPUs (AMD EPYC).", "search for an interface's structure with the learned potential PET-MAD, 4 runs (78 to 82 atoms): 347 to 627 s each on 32 vCPUs (AMD EPYC, Intel Xeon).", "first relaxation of a capacitor with the learned potential PET-MAD, 15 runs (90 to 118 atoms): 12 to 22 s each on 8 vCPUs (AMD EPYC, Intel Xeon).", "r²SCAN+rVV10 relaxation of a capacitor in VASP, with steps from PET-MAD, 15 runs (90 to 118 atoms): 1,089 to 3,745 s each on 32 vCPUs (AMD EPYC, Intel Xeon).", "r²SCAN+rVV10 single point of a capacitor in VASP, with Bader charges by critic2, 3 runs (114 to 118 atoms): 981 to 1,822 s each on 32 vCPUs (AMD EPYC, Intel Xeon).", "PBEsol, LDA, RPBE single points of a capacitor in VASP, 3 runs (114 to 118 atoms): 890 to 1,227 s each on 32 vCPUs (AMD EPYC).", "PBEsol single point of a capacitor in VASP, 3 runs (114 to 118 atoms): 699 to 1,342 s each on 32 vCPUs (AMD EPYC).", "r²SCAN+rVV10 single point of a capacitor with spin in VASP, 3 runs (114 to 118 atoms): 2,569 to 2,886 s each on 32 vCPUs (AMD EPYC, Intel Xeon).", "TASK single point of a capacitor in VASP, 3 runs (114 to 118 atoms): 1,049 to 1,638 s each on 32 vCPUs (AMD EPYC, Intel Xeon).", "r²SCAN+rVV10 band edges and Berry phase of a crystal that repeats the film's middle in VASP, 3 runs (12 atoms): 80 to 101 s each on 32 vCPUs (AMD EPYC, Intel Xeon)."]}